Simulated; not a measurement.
{"formula": "MgCu2", "space_group": "Fd-3m", "property": "the formation energy and the cohesive energy", "method": {"name": "the RPA on formation and cohesion, starting from the crystal as relaxed in r²SCAN", "program": "VASP 6.6.1", "as_run": ["VASP calculated the energy by the RPA, with exact exchange, on r²SCAN's orbitals, for the structure that r²SCAN relaxed, and moved no atom."], "by_quantity": ["formation energy, cohesive energy: RPA"], "in_general": "Exact exchange plus correlation in the random-phase approximation (RPA), on r²SCAN's orbitals, for the relaxed crystal, its elements and most free atoms, without vibrations. It takes metals and magnets. In our tests it missed 41 measured formation enthalpies by 0.05 eV per atom on average, and r²SCAN by 0.07. Twelve light insulators' cohesive energies were 0.1 to 0.4 eV per atom below the measurements in Goldzak et al. (2022). VASP gives the exchange and correlation energies. In a second check, our DFT code repeats them for the crystal and most elements, but no free atom. Our own scripts combine and extrapolate runs with several cutoffs, k-meshes, boxes and frozen cores.", "caveats": ["The error is judged from the changes with the k-mesh and from tests against a second program. The cohesive energy's error also has an allowance for the free atoms, which is largest, and partly a guess, for an open d shell. Both errors leave out the RPA's own error.", "The RPA's orbitals, r²SCAN's and not PBEsol's, were chosen here partly because they matched measured energies and volumes slightly better, in tests that may have included this crystal."]}, "notes": ["VASP calculated the energy by the RPA, with exact exchange, on r²SCAN's orbitals, for the structure that r²SCAN relaxed, and moved no atom.", "The error is judged from the changes with the k-mesh and from tests against a second program. The cohesive energy's error also has an allowance for the free atoms, which is largest, and partly a guess, for an open d shell. Both errors leave out the RPA's own error. Between two forms of one formula the elements cancel, which usually leaves an error of 0.01 to 0.025 eV per atom. The calculations went as far as 64 k-points for MgCu₂."], "structure": {"origin_choice": 2, "cell": {"a": 6.957}, "sites": [["Mg", "8a", 0.125, 0.125, 0.125], ["Cu", "16d", 0.5, 0.5, 0.5]], "relaxed_in": "r²SCAN", "starting_structure": "a measured one from the Crystallography Open Database"}, "values": {"formation_energy_by_the_RPA_in_eV_per_atom": -0.13, "cohesive_energy_by_the_RPA_in_eV_per_atom": 2.75}, "notes_on_the_results": {"notes": ["Formation energy by the RPA: −0.13 ± 0.04 eV per atom, from hcp Mg (space group P6_3/mmc) and fcc Cu (space group Fm-3m), whose energies were found beforehand. Solid Mg and Cu are as r²SCAN+rVV10 relaxed them.", "r²SCAN itself gives a formation energy of −0.126 eV per atom.", "Cohesive energy by the RPA: 2.75 ± 0.08 eV per atom, from free atoms, without zero-point motion. For comparison, it gives 1.37 for hcp Mg and 3.26 for fcc Cu, in eV per atom.", "r²SCAN itself gives a cohesive energy of 3.29 eV per atom. On the same structure as the RPA, exact exchange alone gives 0.1 eV per atom."], "on_the_method": {"uncertainty_of_the_calculation": {"formation energy": "0.04 eV per atom", "cohesive energy": "0.08 eV per atom"}}}, "run_times": {"this_calculation": ["Choice of k-meshes: 1 s on 4 vCPUs (AMD EPYC).", "VASP, r²SCAN ground state (6 atoms, 12×12×12 k-mesh): 4.0 min on 16 vCPUs (AMD EPYC).", "VASP, RPA@r²SCAN total energy with its ground state (6 atoms, 3×3×3 k-mesh, 540 eV cutoff, all bands, 360 eV response cutoff): 44 min on 32 vCPUs (AMD EPYC).", "VASP, RPA@r²SCAN total energy at reduced cutoffs with its ground state, 2 runs (6 atoms, 400 eV cutoff, bands to 220 eV, 150 eV response cutoff): 4.0 min (3×3×3 k-mesh) and 7.5 min (32 k-points) on 16 vCPUs (AMD EPYC).", "VASP, RPA@r²SCAN total energy at reduced cutoffs with its ground state (6 atoms, 4×4×4 k-mesh, 400 eV cutoff, bands to 220 eV, 150 eV response cutoff): 7.5 min on 32 vCPUs (Intel Xeon).", "Together these used 32 vCPU-hours."]}}